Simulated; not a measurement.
{"formula": "Pd6GaSb", "space_group": "P4/mmm", "property": "plasma frequency and Fermi velocity", "method": {"name": "r²SCAN", "program": "The DFT code and BoltzTraP2 26.3.1", "known_error": "In our tests on 28 metals, its plasma frequencies missed the measured ones by 13% in the median and were mostly too high, most of all in the magnets Fe and FeSn, at 1.7 and 2.6 times the measured."}, "notes": ["BoltzTraP2 interpolated the bands from 400 irreducible k-points. The sums over the Fermi surface are at 300 K, without spin–orbit coupling. The plasma frequency is Drude's, unscreened. All electrons are taken to have one mean free path λ, which isn't calculated. Correlations that make electrons heavier are left out."], "values": {"plasma_frequency_eV": 2.08, "rms_fermi_velocity_1e5_m_per_s": 3.08, "resistivity_times_mean_free_path_1e-16_ohm_m2": 41.7, "lowest_plasma_frequency_eV": 2.01, "highest_plasma_frequency_eV": 2.12, "resistivity_times_mean_free_path_along_best_axis_1e-16_ohm_m2": 40.5, "resistivity_times_mean_free_path_along_worst_axis_1e-16_ohm_m2": 42.2}, "structure": {"cell": {"a": 3.96, "c": 7.865}, "sites": [["Pd", "1a", 0, 0, 0], ["Pd", "1b", 0, 0, 0.5], ["Pd", "4i", 0, 0.5, 0.2425], ["Ga", "1c", 0.5, 0.5, 0], ["Sb", "1d", 0.5, 0.5, 0.5]], "relaxed_in": "r²SCAN", "starting_structure": "a calculated one from the Alexandria database"}, "ground_state": {"method": "r²SCAN", "program": "dft", "energy_above_hull_meV_per_atom": 26, "magnetic_order": "none"}, "notes_on_the_results": {"notes": ["The plasma frequency is 2.12 eV in the ab plane and 2.01 along c, with a root mean square of 2.08. On their own k-mesh, these sums have 0.27 states per eV and atom at the Fermi level.", "The resistivity times λ is 42.2 × 10⁻¹⁶ Ω m² in the ab plane and 40.5 along c, with a harmonic mean of 41.7."]}, "run_times": {"this_property": ["r²SCAN single point with band energies, 2 runs (8 atoms, 384 k-points): 14 s (bands at 72 k-points) and 17 s (bands at 168 k-points) on 4 vCPUs (AMD EPYC).", "r²SCAN single point with band energies, 3 runs (8 atoms, 384 k-points): from 8 s (bands at 400 k-points) to 11 s (bands at 320 k-points) on 16 vCPUs (AMD EPYC), summing to 27 s.", "BoltzTraP2, band interpolation and Boltzmann transport, 3 runs (8 atoms, 5 bands): from 4 s (72 irreducible k-points) to 6 s (400 irreducible k-points) on 4 vCPUs (AMD EPYC), summing to 15 s.", "Together these used 10 vCPU-minutes."]}}